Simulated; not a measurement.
{"film": "amorphous SrTiO₃", "guest": "Mg", "charge": "+2", "method": "Plane-wave PAW DFT in our DFT code, at Γ, in fixed periodic cells with one added atom of the guest. Many starts were proposed by a learned potential, and r²SCAN found every structure here, with a cutoff of 330 eV, coarse grids and a held total spin. Energies are single points at those structures, with a free spin and the program's search for lower electronic states, in r²SCAN, r²SCAN+rVV10 and PBEsol at 570 eV, and in HSE06 and DD-PBE0 at 510 eV. (The cutoffs are smooth, and the program's warnings quote their upper ends, 10% higher.) Another method may prefer another site, spin or path than r²SCAN's. DD-PBE0 is PBE0 with 1/ε∞ of exact exchange, here 0.26. A full shell with a wide gap was tested for a magnetic state only in r²SCAN. There is no spin–orbit coupling, and no thermal or zero-point term. A cell's highest filled and lowest empty Kohn–Sham levels are given where they lie at the guest, shifted for its images, which can put them outside the gap.", "cells": "The film is modelled by 6 periodic cells, with no surface, which were chosen from 8 for a low energy and a wide gap. First the learned potential PET-MAD-S 1.6 quenched them from the melt at a median rate of about 60 K/ps, with springs to keep hot anions from pairing. r²SCAN, in an earlier build of our DFT code, then aged each by keeping whichever of over 100 local disturbances lowered it, and r²SCAN+rVV10 relaxed it to zero stress. This record uses 2 of them.", "check_against_measurements": "This film and charge haven't been checked. In the method's main check, which it missed, singly charged ions' barriers in SiO₂ and As₂Se₃ were about a quarter too low. Six looser comparisons were from 56% too low to 31% too high, and four disputed or doubtful measurements were missed by factors of 2 to 9.", "known_errors": "Cells' barriers scatter by a median 21% of their mean. A missed chain leaves a barrier too high, and a missed site too low. Searched twice as hard from another seed, 11 barriers under 2.8 eV moved by a mean of 7% (37% at worst). Higher ones are usually too high: 11 moved by a mean of 12% (39% at worst), mostly downwards. The RPA, at r²SCAN's structures, differed from 113 full shells' barriers by a mean of 4%, and VASP's r²SCAN from 14 barriers by 1%. In cells four times as large, 9 barriers at charge +1 moved by a mean of 1.4%, and 3 other saddles weren't found again. Real films have rarer and deeper traps, and other defects, than a few small cells do.", "film_alone": {"atoms_in_a_cell": {"O": 63, "Sr": 21, "Ti": 21}, "density_g_per_cm3": 4.22, "r²SCAN_permittivity_at_Γ_as_a_median_of_three_cells": {"static": 15.32, "optical": 3.8}, "gap_at_Γ_eV": {"r²SCAN": 3.57, "r²SCAN+rVV10": 3.56, "PBEsol": 3.17, "HSE06": 4.8, "DD-PBE0": 5.67}}, "definitions": "A cell's barrier is the highest top on the lowest chain of hops found that takes the guest from its lowest site to a site at least 10 Å away, and counts from the lowest site. The search, in r²SCAN, pulled the guest from the low sites in many directions, ran elastic bands between some of them, converged the saddles that mattered, and relaxed to both sides of each. The other methods were run only at the first site and r²SCAN's one or two highest tops, so they can miss their own highest. It's that atom's own barrier, with no field and no other defect. The charge is the whole cell's, and the barrier has no correction for its images. The film's strain energy is that of its atoms as they stand, with the guest taken away, over the untouched film. Its lasting change compares the last site with the first, each emptied and relaxed. Two of the film's atoms count as bonded up to 0.33 Å over their covalent radii's sum, unless both are Si, Ge, B or P and they share two or more N, O or C neighbours. A bond is listed as broken or made only if their distance also changes by over 0.5 Å, and a metal's contacts with metals, Si or Ge aren't listed.", "this_charge's_mean_energy_over_the_stablest_at_mid-gap_eV": {"r²SCAN": 0.0, "HSE06": 0.0}, "mean_barrier_eV": {"r²SCAN": 2.13, "r²SCAN+rVV10": 2.13, "PBEsol": 1.99, "HSE06": 2.11, "DD-PBE0": 2.11}, "methods_spread_percent_of_r²SCAN's": 7, "methods_agree_on_the_cells'_order": true, "rates": {"about": "log₁₀ of the rate a second of such a move, from each method's mean barrier, with an assumed prefactor of 10¹³ a second, no field, and the film and the charge unchanged. An error of 0.2 eV is 1.5 powers of ten at 400 °C.", "100 °C": {"r²SCAN": -15.8, "r²SCAN+rVV10": -15.8, "PBEsol": -13.9, "HSE06": -15.5, "DD-PBE0": -15.5, "r²SCAN's_slowest_and_fastest_cells": [-16.7, -14.9]}, "400 °C": {"r²SCAN": -2.9, "r²SCAN+rVV10": -2.9, "PBEsol": -1.9, "HSE06": -2.8, "DD-PBE0": -2.8, "r²SCAN's_slowest_and_fastest_cells": [-3.5, -2.5]}}, "by_cell": {"cell 1": {"search": "4 paths that a learned potential proposed, 174 pulls and 12 bands met 102 sites and 20 converged saddles, in 7,655 force calls, of which the last 3,725 gained little or nothing.", "barrier_eV": {"r²SCAN": 2.2, "r²SCAN+rVV10": 2.19, "PBEsol": 2.1, "HSE06": 2.18, "DD-PBE0": 2.19, "r²SCAN in VASP 6.6.1": 2.22}, "r²SCAN": {"lowest_site": {"film's_bonds_changed": {"broken": {"Sr–O": 1}, "made": {"Sr–O": 1}}, "neighbours_Å": "O 1.91, O 1.95, O 1.99, O 1.99", "guest's_Bader_charge_e": 1.72, "cell's_moment_μB": 0, "film's_strain_energy_eV": 2.99, "atoms_within_3.6_Å_of_the_guest_xyz": "O 1.21 -0.87 1.20; O 0.51 1.50 -1.13; O -1.11 0.45 1.58; O -0.55 -1.33 -1.37; Ti 0.22 -0.51 2.74; Sr -1.83 2.32 0.25; Ti -2.03 -0.52 -2.16; O -2.96 0.51 -1.02; Sr 1.12 -0.42 -2.99; Sr 1.63 -2.87 -0.19; Ti 2.11 2.53 -0.71; O 1.76 2.84 0.99"}, "highest_top": {"distance_from_the_lowest_site_Å": 6.6, "film's_bonds_changed_since_then": {"broken": {"Sr–O": 7, "Ti–O": 1}, "made": {"Sr–O": 5}}, "neighbours_Å": "O 1.91, O 1.94, O 1.95", "guest's_Bader_charge_e": 1.74, "cell's_moment_μB": 0, "film's_strain_energy_eV": 4.32, "atoms_within_3.6_Å_of_the_guest_xyz": "O -1.17 -1.48 -0.30; O 0.87 -0.28 1.71; O 0.57 1.30 -1.34; Sr 2.93 1.02 -0.56; Sr -0.90 -2.02 2.32; O -1.39 2.88 0.40; O -3.24 0.22 -0.19; Sr -1.95 1.25 -2.31; Ti -3.00 -1.55 -0.24; Ti 1.97 0.80 2.80"}, "hops": [{"top_eV": 1.46, "neighbours_at_the_top_Å": "O 1.96, O 1.96, O 2.27, O 2.41, O 2.47", "next_site_eV": 0.41, "neighbours_there_Å": "O 2.00, O 2.04, O 2.09, O 2.09", "guest_moves_Å": 2.7, "film's_largest_move_Å": 2.5, "lesser_sites_passed": 1}, {"top_eV": 1.87, "neighbours_at_the_top_Å": "O 1.88, O 1.95, O 2.00, O 2.35, O 2.65", "next_site_eV": 0.94, "neighbours_there_Å": "O 1.96, O 2.06, O 2.11, O 2.12, O 2.15, Sr 2.98", "guest_moves_Å": 3.7, "film's_largest_move_Å": 2.6, "lesser_sites_passed": 4}, {"top_eV": 1.35, "neighbours_at_the_top_Å": "O 1.97, O 1.99, O 2.00, O 2.32, O 2.58, Sr 2.85", "next_site_eV": 0.67, "neighbours_there_Å": "O 1.96, O 2.04, O 2.08, O 2.19, O 2.33", "guest_moves_Å": 3.4, "film's_largest_move_Å": 1.6, "lesser_sites_passed": 3}, {"top_eV": 2.2, "neighbours_at_the_top_Å": "O 1.91, O 1.94, O 1.95", "next_site_eV": 0.96, "neighbours_there_Å": "O 2.02, O 2.05, O 2.08, O 2.10", "guest_moves_Å": 2.3, "film's_largest_move_Å": 2.5}, {"top_eV": 1.5, "neighbours_at_the_top_Å": "O 2.06, O 2.09, O 2.13, O 2.27", "next_site_eV": 0.38, "neighbours_there_Å": "O 1.92, O 1.99, O 2.01, O 2.09, Sr 3.09", "guest_moves_Å": 3.2, "film's_largest_move_Å": 2.6, "lesser_sites_passed": 4}, {"top_eV": 1.75, "neighbours_at_the_top_Å": "O 1.87, O 1.99, O 2.01, O 2.08", "next_site_eV": 1.47, "neighbours_there_Å": "O 1.94, O 2.04, O 2.04, O 2.06, O 2.15, Sr 2.85", "guest_moves_Å": 2.2, "film's_largest_move_Å": 1.3}], "film's_bonds_changed_at_the_end": {"broken": {"Sr–O": 2, "Ti–O": 1}, "made": {"Sr–O": 1}}, "lasting_change_in_the_film_eV": 0.0}}, "cell 2": {"search": "282 pulls and 11 bands met 85 sites and 30 converged saddles, in 8,632 force calls, of which the last 3,737 gained little or nothing.", "barrier_eV": {"r²SCAN": 2.06, "r²SCAN+rVV10": 2.06, "PBEsol": 1.88, "HSE06": 2.03, "DD-PBE0": 2.03}, "r²SCAN": {"lowest_site": {"film's_bonds_changed": {"made": {"Sr–O": 1}}, "neighbours_Å": "O 1.95, O 2.00, O 2.01, O 2.06, O 2.15", "guest's_Bader_charge_e": 1.74, "cell's_moment_μB": 0, "film's_strain_energy_eV": 2.48, "atoms_within_3.6_Å_of_the_guest_xyz": "O 0.42 -1.44 -1.25; O -1.36 -1.08 1.00; O 1.42 -0.51 1.33; O 0.56 1.17 -1.60; O -0.63 1.31 1.59; Ti 0.04 -0.81 2.58; Ti 1.04 -0.39 -2.63; Ti -2.38 0.47 1.68; O -2.98 1.31 0.09; Sr -0.53 3.23 0.06; Sr 3.51 -0.16 -0.15"}, "highest_top": {"distance_from_the_lowest_site_Å": 9.4, "film's_bonds_changed_since_then": {"broken": {"Sr–O": 9, "Ti–O": 1}, "made": {"Sr–O": 7, "Ti–O": 1}}, "neighbours_Å": "O 1.90, O 1.98, O 2.06, O 2.11, Sr 2.95", "guest's_Bader_charge_e": 1.74, "cell's_moment_μB": 0, "film's_strain_energy_eV": 3.35, "atoms_within_3.6_Å_of_the_guest_xyz": "O -1.08 1.42 0.65; O 1.28 -1.29 0.78; O -1.75 -0.91 -0.63; O 1.83 0.98 -0.39; O 0.26 -0.44 -2.70; Ti -2.63 0.41 0.75; O -1.57 -0.83 2.13; Ti 2.73 -0.72 -0.12; Sr 0.33 -2.59 -1.37; Sr -1.86 1.05 -2.36; Sr 1.60 1.87 2.09; Ti 1.90 2.71 -1.27"}, "hops": [{"top_eV": 1.4, "neighbours_at_the_top_Å": "O 1.94, O 1.96, O 2.10, O 2.50", "next_site_eV": 0.98, "neighbours_there_Å": "O 1.91, O 1.99, O 2.03, O 2.05", "guest_moves_Å": 2.5, "film's_largest_move_Å": 0.9, "lesser_sites_passed": 1}, {"top_eV": 2.03, "neighbours_at_the_top_Å": "O 1.87, O 1.90, O 1.93", "next_site_eV": 0.28, "neighbours_there_Å": "O 2.00, O 2.00, O 2.02, O 2.07, O 2.23", "guest_moves_Å": 3.7, "film's_largest_move_Å": 0.6, "lesser_sites_passed": 2}, {"top_eV": 1.2, "neighbours_at_the_top_Å": "O 1.99, O 2.00, O 2.05, O 2.06, O 2.09", "next_site_eV": 1.0, "neighbours_there_Å": "O 1.99, O 2.00, O 2.02, O 2.06, O 2.08", "guest_moves_Å": 2.0, "film's_largest_move_Å": 1.4, "lesser_sites_passed": 2}, {"top_eV": 1.47, "neighbours_at_the_top_Å": "O 1.93, O 1.99, O 1.99, O 2.00", "next_site_eV": 1.23, "neighbours_there_Å": "O 1.95, O 2.04, O 2.05, O 2.06, O 2.06", "guest_moves_Å": 1.4, "film's_largest_move_Å": 1.0}, {"top_eV": 1.72, "neighbours_at_the_top_Å": "O 1.91, O 1.97, O 1.97, O 2.02, Sr 2.99, Sr 3.40", "next_site_eV": 1.43, "neighbours_there_Å": "O 1.95, O 1.99, O 2.05, O 2.07, O 2.17, Sr 3.06", "guest_moves_Å": 0.4, "film's_largest_move_Å": 1.4, "lesser_sites_passed": 2}, {"top_eV": 2.06, "neighbours_at_the_top_Å": "O 1.90, O 1.98, O 2.06, O 2.11, Sr 2.95", "next_site_eV": 1.1, "neighbours_there_Å": "O 1.92, O 1.92, O 2.00, O 2.13, O 2.33, Sr 2.99", "guest_moves_Å": 3.2, "film's_largest_move_Å": 1.6, "lesser_sites_passed": 2}], "film's_bonds_changed_at_the_end": {"broken": {"Sr–O": 4}, "made": {"Sr–O": 3}}, "lasting_change_in_the_film_eV": 0.0}}}, "run_times": ["further relaxations at one charge, in r²SCAN at the searches' cutoff, in our DFT code, 2 runs (106 atoms): 959 to 1,047 s each on 8 vCPUs (AMD EPYC).", "a stretch of the search for hops, in r²SCAN at the searches' cutoff, in our DFT code, 5 runs (106 atoms): 4,356 to 9,578 s each on 16 vCPUs (Intel Xeon, Intel Xeon 6975P-C).", "searches for saddles and their ends with a learned potential, and not DFT, 2 runs (106 atoms): 585 to 687 s each on one shared H100.", "saddles from proposed paths, in r²SCAN at the searches' cutoff, in our DFT code (106 atoms): 2,078 s on 8 vCPUs (AMD EPYC).", "bands that could complete a lower chain, in r²SCAN at the searches' cutoff, in our DFT code (106 atoms): 43 s on one H100.", "single points in r²SCAN, with the search for lower states, in our DFT code, 7 runs (105 to 106 atoms): 138 to 1,390 s each on 8 vCPUs (AMD EPYC, AMD EPYC 9755, Intel Xeon).", "single points in r²SCAN, then r²SCAN+rVV10, then PBEsol, with the search for lower states, in our DFT code, 5 runs (106 atoms): 152 to 338 s each on 8 vCPUs (AMD EPYC 9755, Intel Xeon).", "single points in HSE06, then DD-PBE0, with the search for lower states, in our DFT code, 5 runs (106 atoms): 16 to 23 s each on one H100.", "relaxations of the film with the guest taken out, in r²SCAN at the searches' cutoff, in our DFT code, 2 runs (105 atoms): 270 to 297 s each on 4 vCPUs (AMD EPYC 9755)."]}